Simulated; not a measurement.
{"formula": "C15H11BF2N2", "space_group": "C2/c", "property": "band gap", "method": {"name": "HSE06, without phonons or spin–orbit coupling, but for the values that name the coupling", "program": "dft", "known_error": ""}, "notes": ["HSE06's band edges were sought on its k-mesh, at points where the ground state's bands lie at or near their edges, and where its own levels pointed to a narrower gap. So a place that symmetry doesn't fix is usually taken from those bands, and is only rough.", "Coordinates of k are in the reciprocal axes of the conventional cell."], "values": {"band_gap_eV": 2.33, "gap_type": "direct", "valence_top_at": "near k = (0.51, 0.1, −0.26)", "conduction_bottom_at": "near k = (0.51, 0.1, −0.26)", "least_direct_gap_eV": 2.33, "band_gap_with_spin_orbit_eV": 2.33}, "structure": {"cell": {"a": 6.16, "b": 20.324, "c": 9.887, "beta": 102.11}, "sites": [["C", "4e", 0, 0.0184, 0.25], ["C", "4e", 0, 0.1558, 0.25], ["C", "4e", 0, 0.9458, 0.25], ["C", "8f", 0.0226, 0.3796, 0.4389], ["C", "8f", 0.1046, 0.4341, 0.1103], ["C", "8f", 0.1092, 0.3243, 0.1062], ["C", "8f", 0.1598, 0.0533, 0.1974], ["C", "8f", 0.1595, 0.1217, 0.1971], ["C", "8f", 0.1888, 0.0888, 0.8153], ["H", "4e", 0, 0.209, 0.25], ["H", "8f", 0.0614, 0.4854, 0.0975], ["H", "8f", 0.0701, 0.2731, 0.0848], ["H", "8f", 0.1896, 0.3783, 0.5002], ["H", "8f", 0.2847, 0.1482, 0.1565], ["H", "8f", 0.2815, 0.0265, 0.1545], ["B", "4e", 0, 0.7971, 0.25], ["N", "8f", 0.192, 0.157, 0.8198], ["F", "8f", 0.0687, 0.2425, 0.6519]], "relaxed_in": "r²SCAN+rVV10", "starting_structure": "a measured one from the Crystallography Open Database"}, "ground_state": {"method": "r²SCAN+rVV10", "program": "dft", "energy_above_hull_meV_per_atom": 201, "band_gap_eV": 1.85, "magnetic_order": "none"}, "notes_on_the_results": {"notes": ["Spin–orbit coupling doesn't change the gap in r²SCAN on this structure, and so is taken not to change HSE06's."]}, "run_times": {"this_property": ["HSE06 single point with band energies (62 atoms, 20 k-points, bands at 6 k-points): 37 s on 32 vCPUs (Intel Xeon).", "r²SCAN single point, 2 runs (62 atoms): 8 s (20 k-points) and 15 s (60 k-points) on 16 vCPUs (AMD EPYC).", "r²SCAN single point with band energies, 3 runs (62 atoms, 20 k-points): from 11 s (bands at 15 k-points) to 19 s (bands at 65 k-points) on 16 vCPUs (AMD EPYC), summing to 46 s.", "r²SCAN+SOC single point with band energies (62 atoms, 20 k-points, with a search for the band edges over many further k-points): 38 s on 16 vCPUs (Intel Xeon).", "Together these used 48 vCPU-minutes.", "Of these, the runs added for a study of the band edges with spin–orbit coupling (methods run: r²SCAN, r²SCAN+SOC) used 29 vCPU-minutes.", "A calculation may also rest on runs that weren't added for it."]}}